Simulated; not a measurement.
{"material": "amorphous Sn₃₄In₃₁Zn₃₀Hf₅ oxide", "family": "amorphous oxide semiconductors", "design": {"base": "Sn", "second": "Zn", "second_percent": 30, "third": "Hf", "third_percent": 5, "fourth": "In", "fourth_percent": 31}, "nominal_atomic_percent": {"Hf": 1.96, "In": 12.18, "O": 60.71, "Sn": 13.36, "Zn": 11.79}, "method": "One cell of this glass, which learned potentials quenched from the melt and DFT then relaxed. One cell's values scatter about the glass's. Springs kept the hot anions from pairing. So fast a quench leaves more disorder than a real glass has, and the composition may really crystallise or unmix. VASP then calculated the cells in r²SCAN+rVV10 at one k-point, without spin. A cell counts as relaxed if no force is over 0.15 eV/Å. A learned potential proposes how the ions follow a strain or a field, and directions in which it slides are pinned. That can leave one cell's modulus a fifth too high. The moduli are Voigt's averages, an upper bound. Neighbours are counted within 1.32 times the cation's usual distance to its three nearest anions, and their means are over the cations. The mean bond length averages each kind of bond's median. The formation energy is from the elements' crystals and molecules, whose runs had their own cutoff and k-meshes, with no correction. The electrons' responses are plain r²SCAN's. The spectrum is of independent electrons on a finer mesh, with the empty bands raised by HSE06's shift. Tauc's line is fitted where α is 30,000 to 200,000 per cm, and no gap is given where it ends well below the cells' lowest transitions. The index is at 633 nm, from ε∞ in a finite field, with that spectrum's dispersion.", "check_against_measurements": {"summary": "Against measurements on dense films and bulk glasses of oxides and oxynitrides, this method's mean error, and its root-mean-square error in a change, were: density 1% low and 5% (45 cases); Young's modulus 18% low and 21% (29 cases); index 1% high and 3% (34 cases); dielectric constant κ 3% low and 37% (76 cases); Tauc gap 13% low and 23% (31 cases, and 1 with no value). Over amorphous materials of all sorts, they were 1% high and 2% for 50 bond lengths, and 1% high and 13% for 53 coordination numbers. No formation energy or thermal conductivity was compared.", "properties": {"density": {"bar": "met", "least_change_taken_as_resolved": "12%"}, "Young's modulus": {"bar": "missed, with an error in a change of 21% (23% among films), against a bar of 11% and 64% for predicting no change", "least_change_taken_as_resolved": "26%"}, "refractive index": {"bar": "missed, with an error in a change of 4.1% among films, against a bar of 3.5% and 19% for predicting no change", "least_change_taken_as_resolved": "7%"}, "dielectric constant κ": {"bar": "missed, with an error in a change of 37% (45% among films), against a bar of 15% and 90% for predicting no change", "least_change_taken_as_resolved": "57%"}, "mean bond length": {"bar": "missed, with an error in a change of 2.7% among films, against a bar of 2% and 22% for predicting no change", "least_change_taken_as_resolved": "4%"}, "mean coordination number": {"bar": "missed, with an error in a change of 13% (15% among films), against a bar of 10% and 69% for predicting no change", "least_change_taken_as_resolved": "17%"}}}, "atoms_in_the_cell": {"Hf": 2, "In": 12, "O": 59, "Sn": 13, "Zn": 11}, "density_g_per_cm3": 6.46, "youngs_modulus_gpa": 109.881, "mean_coordination": 5.368, "mean_bond_length_angstrom": 2.096, "formation_energy_ev_per_atom": -1.828, "bulk_modulus_gpa": 101.559, "shear_modulus_gpa": 41.632, "failures": [], "structure_from_the_learned_potential": {"cubic_cell_side_angstrom": 10.866, "positions_angstrom": {"Hf": [[3.909, 0.439, 2.857], [0.028, 3.248, 6.349]], "In": [[6.045, 1.704, 8.564], [3.41, 3.087, 5.563], [1.428, 3.202, 2.633], [1.942, 8.419, 2.08], [10.738, 6.827, 7.177], [7.968, 6.646, 0.104], [9.161, 1.292, 10.334], [6.59, 3.787, 0.099], [10.845, 8.673, 10.287], [9.224, 2.93, 2.36], [8.294, 4.343, 8.193], [1.143, 0.579, 4.556]], "O": [[2.524, 1.637, 10.212], [4.729, 10.582, 9.242], [8.822, 3.523, 6.197], [1.959, 4.508, 0.256], [1.387, 2.804, 4.763], [9.447, 8.567, 6.316], [1.935, 7.231, 6.478], [6.671, 1.008, 6.611], [0.437, 8.645, 8.223], [7.145, 0.386, 10.049], [3.577, 7.226, 1.083], [9.486, 10.04, 0.271], [6.624, 9.566, 1.988], [6.865, 7.712, 4.881], [5.691, 1.383, 2.115], [6.989, 9.28, 7.82], [7.855, 2.765, 9.517], [7.481, 4.014, 1.922], [3.165, 8.231, 9.196], [10.498, 2.624, 0.329], [6.338, 3.74, 7.41], [9.362, 10.783, 8.639], [2.338, 10.087, 3.204], [4.131, 10.226, 1.033], [0.051, 1.266, 2.912], [3.34, 1.011, 4.847], [2.785, 4.822, 3.269], [8.896, 7.268, 1.906], [8.742, 6.178, 7.292], [7.874, 2.032, 4.01], [0.946, 7.158, 0.529], [4.809, 4.321, 1.4], [9.04, 7.845, 9.569], [4.225, 1.754, 7.221], [1.469, 9.758, 0.421], [6.105, 6.925, 2.142], [10.624, 4.352, 2.779], [10.329, 3.676, 8.356], [9.653, 5.351, 0.136], [5.162, 2.433, 10.324], [4.209, 9.257, 6.543], [8.709, 9.877, 3.515], [5.551, 10.686, 4.198], [3.04, 2.053, 2.138], [10.588, 1.184, 6.197], [2.006, 10.714, 8.332], [5.393, 3.241, 4.642], [3.401, 5.118, 5.968], [0.427, 5.229, 5.806], [6.927, 5.38, 9.658], [8.427, 1.183, 1.564], [3.785, 7.161, 4.028], [1.043, 5.839, 8.893], [5.742, 7.005, 7.233], [1.133, 9.835, 5.894], [1.866, 3.203, 7.32], [0.935, 7.08, 3.33], [6.438, 8.225, 10.318], [3.789, 5.318, 9.148]], "Sn": [[7.226, 0.368, 3.04], [0.179, 4.261, 10.149], [2.549, 6.434, 10.275], [2.331, 8.979, 7.357], [7.932, 9.508, 9.611], [7.584, 8.164, 3.066], [7.057, 2.792, 5.686], [10.367, 10.224, 7.042], [7.643, 7.746, 6.744], [2.021, 6.094, 4.732], [4.351, 5.928, 2.489], [4.852, 0.217, 6.034], [2.931, 10.534, 10.184]], "Zn": [[3.437, 3.058, 0.326], [5.588, 0.587, 0.281], [10.549, 6.125, 1.959], [5.457, 5.371, 8.227], [2.481, 5.07, 7.679], [5.279, 8.51, 0.984], [5.195, 8.667, 8.656], [2.552, 1.763, 8.314], [9.916, 10.711, 2.06], [5.89, 3.248, 2.786], [4.884, 7.437, 5.548]]}}, "structure_relaxed_by_dft": {"cubic_cell_side_angstrom": 10.829, "positions_angstrom": {"Hf": [[3.906, 0.437, 2.854], [0.031, 3.236, 6.314]], "In": [[6.029, 1.694, 8.53], [3.407, 3.08, 5.548], [1.423, 3.199, 2.604], [1.94, 8.395, 2.087], [10.694, 6.797, 7.166], [7.929, 6.614, 0.101], [9.133, 1.285, 10.29], [6.574, 3.758, 0.105], [10.795, 8.619, 10.259], [9.192, 2.925, 2.35], [8.272, 4.331, 8.176], [1.147, 0.574, 4.53]], "O": [[2.493, 1.634, 10.196], [4.705, 10.542, 9.234], [8.803, 3.52, 6.169], [1.95, 4.488, 0.279], [1.391, 2.799, 4.741], [9.405, 8.536, 6.273], [1.945, 7.194, 6.476], [6.675, 1.0, 6.579], [0.423, 8.619, 8.197], [7.115, 0.39, 10.003], [3.565, 7.194, 1.083], [9.437, 9.984, 0.265], [6.625, 9.53, 1.957], [6.839, 7.666, 4.859], [5.673, 1.372, 2.1], [6.96, 9.269, 7.78], [7.835, 2.755, 9.482], [7.459, 4.016, 1.924], [3.134, 8.21, 9.186], [10.474, 2.605, 0.335], [6.317, 3.727, 7.376], [9.332, 10.75, 8.603], [2.324, 10.06, 3.206], [4.095, 10.167, 1.052], [0.053, 1.279, 2.891], [3.35, 1.003, 4.835], [2.77, 4.822, 3.246], [8.884, 7.252, 1.885], [8.698, 6.146, 7.251], [7.853, 2.027, 3.995], [0.935, 7.122, 0.549], [4.794, 4.309, 1.384], [8.998, 7.797, 9.511], [4.225, 1.739, 7.208], [1.434, 9.728, 0.44], [6.099, 6.893, 2.137], [10.583, 4.351, 2.785], [10.305, 3.643, 8.321], [9.597, 5.307, 0.113], [5.14, 2.425, 10.277], [4.196, 9.22, 6.536], [8.699, 9.844, 3.511], [5.555, 10.627, 4.187], [3.043, 2.049, 2.142], [10.54, 1.176, 6.154], [1.986, 10.688, 8.308], [5.374, 3.244, 4.629], [3.419, 5.118, 5.932], [0.42, 5.218, 5.784], [6.889, 5.353, 9.625], [8.395, 1.185, 1.54], [3.762, 7.169, 4.0], [1.027, 5.826, 8.873], [5.712, 6.985, 7.217], [1.132, 9.789, 5.868], [1.875, 3.207, 7.288], [0.912, 7.086, 3.345], [6.407, 8.184, 10.275], [3.768, 5.3, 9.129]], "Sn": [[7.218, 0.362, 3.019], [0.184, 4.233, 10.111], [2.533, 6.411, 10.251], [2.317, 8.95, 7.34], [7.895, 9.47, 9.578], [7.573, 8.135, 3.056], [7.04, 2.791, 5.663], [10.321, 10.186, 7.001], [7.606, 7.72, 6.721], [2.012, 6.085, 4.715], [4.348, 5.911, 2.484], [4.855, 0.206, 6.019], [2.899, 10.497, 10.166]], "Zn": [[3.439, 3.053, 0.324], [5.557, 0.567, 0.269], [10.517, 6.111, 1.963], [5.431, 5.347, 8.201], [2.479, 5.081, 7.638], [5.254, 8.479, 0.98], [5.163, 8.627, 8.623], [2.539, 1.769, 8.294], [9.909, 10.68, 2.031], [5.859, 3.236, 2.774], [4.853, 7.416, 5.529]]}}, "run_times": ["melt and quench on the learned potential PET-MAD-S 1.6 (with VASP's single points, to correct its pressure), 6 runs (97 to 102 atoms): 2,986 to 4,614 s each on 16 vCPUs (AMD EPYC, Intel Xeon).", "r²SCAN+rVV10 relaxation in VASP, 6 runs (97 to 102 atoms): 811 to 2,570 s each on 16 vCPUs (AMD EPYC, Intel Xeon).", "r²SCAN response to a field in VASP, 4 runs (97 to 102 atoms): 1,366 to 4,838 s each on 16 vCPUs (AMD EPYC, Intel Xeon).", "r²SCAN+rVV10 force constants in VASP, 4 runs (97 to 102 atoms): 1,782 to 4,000 s each on 16 vCPUs (AMD EPYC, Intel Xeon).", "r²SCAN+rVV10 elastic constants in VASP, 6 runs (97 to 102 atoms): 2,070 to 3,696 s each on 16 vCPUs (AMD EPYC, Intel Xeon).", "HSE06 levels in VASP, 4 runs (97 to 102 atoms): 241 to 502 s each on 16 vCPUs (AMD EPYC).", "r²SCAN optical spectrum in VASP, 4 runs (97 to 102 atoms): 1,915 to 2,514 s each on 16 vCPUs (AMD EPYC, Intel Xeon)."]}